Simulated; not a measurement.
{"formula": "InGa2Cl7", "space_group": "Pna2_1", "property": "band gap", "method": {"name": "HSE06, without phonons or spin–orbit coupling, but for the values that name the coupling", "program": "dft"}, "notes": ["HSE06's band edges were sought on its k-mesh, at points where the ground state's bands lie at or near their edges, and where its own levels pointed to a narrower gap. So a place that symmetry doesn't fix is usually taken from those bands, and is only rough.", "Coordinates of k are in the reciprocal axes of the conventional cell."], "structure": {"cell": {"a": 11.675, "b": 8.744, "c": 10.622}, "sites": [["In", "4a", 0.1127, 0.1311, 0], ["Ga", "4a", 0.1108, 0.621, 0.1334], ["Ga", "4a", 0.1769, 0.0725, 0.3758], ["Cl", "4a", 0.0036, 0.8083, 0.1933], ["Cl", "4a", 0.0151, 0.171, 0.3217], ["Cl", "4a", 0.0242, 0.4652, 0.0072], ["Cl", "4a", 0.1616, 0.8674, 0.4906], ["Cl", "4a", 0.2089, 0.5114, 0.2787], ["Cl", "4a", 0.2044, 0.5497, 0.7221], ["Cl", "4a", 0.2441, 0.7492, 0.0107]], "relaxed_in": "r²SCAN+rVV10", "starting_structure": "a calculated one from the Materials Project"}, "values": {"band_gap_eV": 4.59, "gap_type": "indirect, but nearly direct", "valence_top_at": "Γ", "conduction_bottom_at": "near k = (0, 0.17, 0)", "least_direct_gap_eV": 4.61, "least_direct_gap_at": "Γ", "band_gap_with_spin_orbit_eV": 4.58}, "ground_state": {"method": "r²SCAN+rVV10", "program": "dft", "energy_above_hull_meV_per_atom": 0, "band_gap_eV": 3.9, "magnetic_order": "none"}, "notes_on_the_results": {"notes": ["At their nearest, the two edges' k-points lie 0.12 Å⁻¹ apart.", "The gap with spin–orbit coupling is HSE06's, less the 0.01 eV that the coupling takes from the gap in r²SCAN on this structure."], "on_the_method": {"known_error": "In our tests on ten ionic halides to which it gave 4 to 6 eV, HSE06 was 1.1 to 2.6 eV narrower than the measured band gap."}}, "run_times": {"this_property": ["HSE06 single point with band energies (40 atoms, 4 k-points, bands at 5 k-points): 37 s on 32 vCPUs (AMD EPYC).", "r²SCAN single point (40 atoms, 12 k-points): 36 s on 4 vCPUs (AMD EPYC).", "r²SCAN single point (40 atoms, 54 k-points): 39 s on 16 vCPUs (AMD EPYC).", "r²SCAN single point with band energies, 2 runs (40 atoms, 12 k-points): 18 s (bands at 4 k-points) and 43 s (bands at 46 k-points) on 16 vCPUs (AMD EPYC).", "r²SCAN+SOC single point with band energies (40 atoms, 12 k-points, with a search for the band edges over many further k-points): 7.6 min on 16 vCPUs (AMD EPYC).", "Together these used 2.8 vCPU-hours.", "Of these, the runs added for a study of the band edges with spin–orbit coupling (methods run: r²SCAN, r²SCAN+SOC) used 2.5 vCPU-hours.", "A calculation may also rest on runs that weren't added for it."]}}